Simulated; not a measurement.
{"film": "Mo", "face": "Mo(110)", "precursor": "MoBr4", "co_reactants": ["O2"], "about": "A calculated cycle of thermal atomic layer deposition (ALD), in growth on one face of the film itself, so it says nothing of nucleation on another material. Its values are calculated, and use a measurement only where they say so. The precursor and the process may never have been tried, and volatility wasn't calculated. * marks an adsorbed species, (g) a gas and (s) a solid. Formulas show which atoms are joined, and no multiple bonds.", "caveat": "In rev-vdW-DF2's tests of this slab with Cl, CO and an adatom, a finer k-mesh than the energies' moved an energy of adsorption by up to 0.03 eV (1.5%), a wider cell (where the site was the same) by 0.02 eV (0.8%), and more held layers by 0.02 eV (0.9%), where the percentages are of those energies' mean size.", "series": ["Thermal ALD on Mo(110) with O2, in which the metal's precursor changes", "Thermal ALD on Mo(110) from MoBr4, in which the co-reactant changes", "Thermal ALD from MoBr4 and O2, in which the film or its face changes"], "conditions": "MoBr4 at 10 Pa for 2 s, then O2 at 100 Pa for 10 s, each followed by 5 s in vacuum.", "method": {"slab": "The slab was cut from the crystal at rev-vdW-DF2's lattice (a = 3.149 Å), and is 6.7 Å thick, with its lowest 50% of atoms held.", "dft": "Plane-wave PAW DFT in our DFT code. Each adsorbed fragment and each step was calculated alone on a slab about 11 to 14 Å wide. Learned potentials proposed poses and paths, and rev-vdW-DF2 gave the structures and the adsorbates' harmonic vibrations. r²SCAN+rVV10, optB88-vdW and RPBE are single points on those. optB88-vdW is close kin to rev-vdW-DF2, so their agreement shows little. RPBE has no dispersion, and can leave a molecule unbound on those structures, which acts as a false barrier to its landing, so its kinetics means little for bulky precursors.", "network": "The steps were listed by rule: the loss of each ligand, the scissions of small fragments, chosen transfers of H and of ligands, and the ways to volatile products. A step outside that list may be faster. A metal complex or silane that any of our cycles doses is taken only in the pose in which it lands, even where a step makes it on the face. Some have a form that is lower by 0.2 to about 2 eV, so such a step can be far too slow.", "rates": "Harmonic transition-state theory, on the adsorbates' own modes less a saddle's lowest, with those under 50 cm⁻¹ raised to that, and ideal gases with their full entropy. There's no tunnelling, and equivalent paths count once. Diffusion and a molecule's landing in its adsorbed state are assumed to have no barrier. An atom joins or leaves a solid, with no barrier, as a bare adatom. On a flat face a lone one usually lies well above the solid, so the last ligand may leave more easily at a real step or island. A metal atom can also do so with one of the face's O, as at a kink, and in a further run with one halogen. Either can give etching, which may or may not be real. Where DFT's layers of a compound film's own elements, or of Al or Zn, gather into islands, atoms also pass straight between those and the solids, which can speed etching as well as growth, though a step's values are a lone adatom's. Other atoms first have to leave theirs.", "simulation": "Our own mean-field rate equations, with 15 sites a nm² and nothing fitted to measurements, ran from the clean face for up to 100 cycles. Residues can go on building up for thousands, so even a growth that isn't marked as still changing may later fall, or stop. By-products never return, one with a metal, Si or B but no C or H leaves no faster than its vapour pressure in that functional allows (where it isn't also a reactant, and the calculated solids and 100 Pa of O2 can make it up; RPBE's is often many powers of ten above the others', and can give false etching), and the face keeps its structure. In a cycle, residues stay on top and block the face, and a solid that their chemical potentials favour is only noted. The precursor was also run by itself, on the steps that all its cycles on this face share, and once more with its metal's carbides, nitrides, oxides and phosphides free to grow and one atomic layer of the film within reach. Any carbon of its own can also become graphite, with no barrier, in a third such run, and in no other. In those three its own O, and its N except on a nitride, are crowded as its other fragments are. No other solid has a surface of its own, so the model can miss the growth of an oxide that ends a real window. The cycles ended sooner only where they repeated exactly, or were very slow to integrate. Any others are marked as still changing if their deposit varied by over 5% plus 0.005 atoms a nm² in the last 30, unless they swing. A swing's mean can depend on the time steps. Bare foreign adatoms that are under 1e-20 a site name no solid, unless the face also holds islands of them, or bare carbon chains.", "crowding": "A fragment's binding weakens as in DFT's layers of it, or of one with the same two or more atoms other than H, and steeply beyond the densest, which a small cell can make too sharp for a large ligand. Any other, and NH3, is raised by the layer's spreading pressure times its van der Waals footprint, and if it's volatile by at most its binding. Any attraction in DFT's layers is left out, unless single atoms gather into islands. A gas with a calculated vapour pressure counts as volatile above 1e-4 Pa, a sharp switch that can itself start or stop the growth. Only this cycle's own layers lend their curves, so another cycle on this face may crowd the same fragment differently. A molecule that may lie on top of the layer takes almost no room, so one that evaporates slowly can pile up past a layer. A metal complex's saddle is raised as its reactants are, and any other by the mean of its two sides. There are no hydrogen bonds between unlike species, so NH3 and H2O are hindered too much. In 5678 of our rev-vdW-DF2 calculations of a fragment or a saddle in a layer of another, made after this rule was chosen, the mean rise was 0.52 eV, and 0.80 eV by this rule, whose mean error was 0.50 eV (77% of the rises' mean size). 40% of those layers were of O, CO, Cl or F, and 75% on pure metals. A full layer can jam, since a step's products need their whole size in it, which can give a false lack of growth. Growth can be very sensitive to those sizes: making one residue 7% smaller cut one cycle's a hundredfold, and giving fragments that differ only in H their own sizes, in place of one, moved some onsets by over 200 K, in several functionals alike. The model also assumes that H crowds only H, that bare metal atoms crowd only each other, that a co-reactant's own O, N, halogen, Si, B, Al or Zn species crowd only each other (but for O beside a halide or oxide precursor), and that all the rest crowd each other. In DFT's layers those groups do crowd each other. The assumption stands in for a real layer's defects and for reactions on top of it, so the groups' amounts can add up to more than a real face holds. One further run has a single group."}, "checks_against_measurements": ["This model missed our pass mark against published processes (70% of each outcome right, and temperatures within 50 K, better than guessing their median and 75% in order). So did an earlier version, whose cases guided its changes. It ran at its own doses, on flat faces, and is fitted to no case, but wasn't built blind to any. Growth counted, self-limited or not, at any temperature that the paper tried, unless one foreign solid stayed favoured. The figures are rev-vdW-DF2's. Its new cases are too few for a pass. Of 6 processes that grew the metal, it grew it in 3, but all of those are just old cases with one more dose. In 6 that grew an oxide or a nitride, it grew no metal, but nothing else either. For 7 precursors, its temperatures of decomposition were a mean 219 K from the published ones (42% of the absolute temperature; +162 K with its sign), or 120 K (23%; +40 K) if their carbon can become graphite, against 85 K for guessing their median. Many of the published ones are only upper bounds, and one is disputed. On the old cases, which are no test of the changes, it grew the metal in 19 of the 24 that did (RPBE in 4, and rev-vdW-DF2 in 2 if every adsorbate crowds every other), and wrongly in 3 of the 11 that didn't. It was off by 78 K (16%; +58 K) in 18 lowest reported temperatures of growth, against 47 K for guessing, and by 267 K (50%; +255 K) in 8 of decomposition, or 126 K (24%; +37 K) with graphite, against 86 K. Temperatures outside 50 to 650 °C count as those ends, and without graphite 9 of the 15 precursors didn't decompose below 650 °C. Most of the processes that grew the metal burn the ligands of Ru, Rh or Ir, and none confirms the model's growth from a chloride, or of a silicide or an aluminide.", "The model also missed our pass mark on published processes for Co, Cu, Ni, Pt, W and four nitrides, with no silicide or aluminide among them. They were listed beforehand, but the model was then changed after runs on closely related cycles, and a few weren't calculated. In rev-vdW-DF2 it grew the metal in 13 of 15 that did (7 if every adsorbate crowds every other, and 4 in RPBE), though two of those were only a Cu precursor's own decomposition. The count stayed at 13 until more of nitrogen's steps were added, which made it 14, but that came after these results had been seen, so the gain is no test. It grew the metal in just 2 of 12 more that had been set aside as poorer tests. It grew a conducting nitride in 2 of 10 that did, and only from 450 °C. Of 28 that gave an oxide, another nitride or nothing, it wrongly grew the conductor in 11 (4 with that crowding), and nothing in 14. With O₂ or O₃ as the only co-reactant, all 12 processes of Co, Cu, Ni and W really gave oxides, but it gave the metal in 7. It was off by a mean 122 K (23% of the absolute temperature; +89 K with its sign) in 11 lowest reported temperatures of growth, most of all on the nitrides, against 79 K for guessing their median. In 11 temperatures of decomposition, many only bounds and none on Cu or Ni, it was off by 264 K (51%; +264 K), or 135 K (26%; +84 K) with graphite, against 66 K. Those figures count as 650 °C the 2 that didn't grow below that, and the 7 that didn't decompose (1 with graphite).", "Against the tabulated enthalpies of 26 whole reactions of 12 precursors (halides, carbonyls and RuO₄), for each molecule of precursor, the mean absolute error was 1.57 eV (47% of the mean size) in rev-vdW-DF2, 1.59 (47%) in r²SCAN+rVV10, 1.94 (57%) in optB88-vdW and 1.76 (52%) in RPBE. Every one was too far uphill in every method, so the methods' spread doesn't show this error. VASP repeated three of them in all but RPBE, and was a further 0.05 to 0.36 eV uphill (2% to 13% of the error). In rev-vdW-DF2, 93 differences between them of over 0.3 eV (5.1 on average) were 15% off, and 95% had the right sign. So rev-vdW-DF2 missed our pass mark (0.5 eV and 15%). For 3 that burn two precursors' ligands, the mean absolute error was 5.53 eV (8.9% of the mean size) in rev-vdW-DF2, 4.46 (7.1%) in r²SCAN+rVV10, 5.67 (9.1%) in optB88-vdW and 4.88 (7.8%) in RPBE. So rev-vdW-DF2 missed our pass mark (the same).", "Against 15 barriers of small molecules on Ru, Rh, Ir and NiAl, derived from measurements (three are those of functionals that match molecular beams, one of them RPBE), the mean absolute error was 0.41 eV (46% of the mean size) in rev-vdW-DF2, 0.50 (55%) in r²SCAN+rVV10, 0.35 (39%) in optB88-vdW and 0.16 (18%) in RPBE. On average rev-vdW-DF2 put the 7 from the gas 0.56 eV (77%) too low, the 5 splittings on the surface 0.29 eV (31%) too low and the 3 recombinations 0.28 eV (22%) too high. In rev-vdW-DF2, 29 differences between them of over 0.2 eV (0.87 on average) were 58% off, and 86% had the right sign. So rev-vdW-DF2 missed our pass mark (0.2 eV and 25%, with differences under 50% off and 85% right in sign). RPBE met it. Trends between faces are barely tested. No measured case had a halogen, a precursor or a large ligand, or was on Mo or a silicide.", "Against 9 binding energies of H, O and small molecules on Ru, Rh and Ir, derived from measurements, the mean absolute error was 0.33 eV (29% of the mean size) in rev-vdW-DF2, 0.49 (43%) in r²SCAN+rVV10, 0.33 (29%) in optB88-vdW and 0.29 (25%) in RPBE. In rev-vdW-DF2, all of them were too strong. RPBE's error is mostly that of NH₃ and two alkanes, which it binds too weakly or not at all. In rev-vdW-DF2, 7 differences between them of over 0.2 eV (0.61 on average) were 25% off, and 100% had the right sign. So rev-vdW-DF2 missed our pass mark (0.2 eV and 25%, with differences under 50% off and 85% right in sign). Trends between faces are barely tested. No measured case had a halogen, a precursor or a large ligand, or was on Mo or a compound."], "this_network": {"fragments": 18, "steps": {"with a saddle": 15, "with no saddle on their lowest proposed path": 3, "with an estimated top": 2, "dropped, since a fragment of theirs falls apart by itself": 1}, "layers": 2}, "how_steps_are_given": "Each functional's list is the reaction energy and the barrier (electronic, in eV), and log10 of the rate constant per second at 200, 300 and 400 °C. All are for the bare face, and count from reactants that lie apart, so crowding changes them. A rate is the constant times each reactant's coverage, and a landing's is for one site at its dose's pressure. The bonds and the prefactor are rev-vdW-DF2's, and the prefactor goes with the electronic barrier at 300 °C. The lists of fastest steps rank only scissions, chosen transfers and desorption, and not additions or most other reverse steps, which may be faster.", "cycle": {"simulation": "rev-vdW-DF2's at 400 °C", "outcome": "no growth of Mo, with solid MoO2 favoured", "route": "A closed route for one unit of film, which doesn't run at any useful rate. It's pieced together from the commonest steps in any of that simulation's cycles, with a preference for taking up a co-reactant and for ordinary by-products. On balance this route takes up no O2.", "net": {"reaction": "MoBr4(g) → Mo(s) + 2 Br2(g)", "electronic energy, and free energy at 200, 300 and 400 °C with each gas at 1 bar, in eV": {"rev-vdW-DF2": [2.59, 2.11, 2.02, 1.93], "r²SCAN+rVV10": [3.32, 2.84, 2.74, 2.65], "optB88-vdW": [2.81, 2.33, 2.23, 2.14], "RPBE": [2.94, 2.46, 2.37, 2.28]}, "agreement": "The functionals agree on the sign at 300 °C, where they differ by up to 0.72 eV, or 31% of its mean size.", "by_other_methods": {"about": "Enthalpy at 298 K, partly from measurement. The gases and the solid's free atoms are in each method, in Gaussians, with rev-vdW-DF2's vibrations. The atoms condense by their elements' measured enthalpies of sublimation (CRC Handbook, 2000), and a compound forms from its elements in rev-vdW-DF2. It has no spin–orbit coupling, whose lowering of a heavy atom would put deposition further downhill. No rate or simulation uses it. Against the tabulated enthalpies of 12 reductions of gaseous halides and oxides by H₂, the mean absolute error was 0.46 eV (20% of the mean size) in ωB97M-V, 0.55 (23%) in ωB97M(2) and 0.35 (15%) in CCSD(T). So ωB97M-V missed our pass mark (0.5 eV and 15%). On the 26 reactions by which the slabs' methods were checked, the mean absolute error was 0.72 eV (21% of the mean size) in ωB97M-V, 0.85 (25%) in ωB97M(2) and 0.32 (9.4%) in CCSD(T). On the 3 that burn ligands, the mean absolute error was 1.68 eV (2.7% of the mean size) in ωB97M-V, 1.68 (2.7%) in ωB97M(2) and 0.32 (2.1%) in CCSD(T) (on the 1 that gave a value). No scored case had Rh or Ir.", "enthalpy_at_25_°C_eV": {"CCSD(T)": 2.12, "ωB97M-V": 1.85, "ωB97M(2)": 2.36}}}, "doses": [{"dose": "MoBr4", "sum": "MoBr4(g) → Mo(s) + 4 Br*", "steps": [{"step": "MoBr4(g) → MoBr4*", "rev-vdW-DF2": [-6.38, 0.0, 3.6, 3.6, 3.5], "r²SCAN+rVV10": [-6.63, 0.0, 3.6, 3.6, 3.5], "optB88-vdW": [-6.23, 0.0, 3.6, 3.6, 3.5], "RPBE": [-4.08, 0.0, 3.6, 3.6, 3.5]}, {"step": "MoBr4* → MoBr2* + 2 Br*, with no saddle by assumption", "note": "Many starts of MoBr4* fell apart as they relaxed on the learned potential PET-MAD, so the simulation lets it split and rejoin with no saddle, beside any path that has one. DFT didn't test that.", "reaction_energy_eV": {"rev-vdW-DF2": -0.76, "r²SCAN+rVV10": -0.69, "optB88-vdW": -0.8, "RPBE": -1.07}}, {"step": "MoBr2* → MoBr* + Br*", "rev-vdW-DF2": [-0.09, 0.23, 10.0, 10.5, 10.8], "r²SCAN+rVV10": [-0.15, 0.16, 10.8, 11.1, 11.3], "optB88-vdW": [-0.06, 0.29, 9.4, 9.9, 10.3], "RPBE": [-0.02, 0.43, 7.9, 8.7, 9.3], "bonds_at_the_saddle": "Mo–Br 3.33 Å", "log10_prefactor": 12.5}, {"step": "MoBr* → Mo* + Br*", "note": "Its lowest proposed path had no saddle. Any further barrier is the height of a pose on that path over the lowest one.", "rev-vdW-DF2": [-0.31, 0.0, 13.0, 13.1, 13.1], "r²SCAN+rVV10": [-0.32, 0.0, 13.0, 13.1, 13.1], "optB88-vdW": [-0.29, 0.0, 13.0, 13.1, 13.1], "RPBE": [-0.22, 0.0, 12.9, 12.8, 12.7], "log10_prefactor": 13.1}, {"step": "Mo* → Mo(s)", "reaction_energy_eV": {"rev-vdW-DF2": -1.12, "r²SCAN+rVV10": -1.18, "optB88-vdW": -1.03, "RPBE": -0.99}}]}, {"dose": "O2", "sum": "4 Br* → 2 Br2(g)", "steps": [{"step": "2 Br* → Br2(g)", "times": "2", "note": "No minimum was found for Br2*, whose pieces stand for it.", "rev-vdW-DF2": [5.62, 5.62, -43.3, -33.0, -25.8], "r²SCAN+rVV10": [6.14, 6.14, -48.8, -37.6, -29.7], "optB88-vdW": [5.6, 5.6, -43.1, -32.8, -25.6], "RPBE": [4.66, 4.66, -33.0, -24.5, -18.6], "log10_prefactor": 16.5}]}]}, "competing_reactions": {"fastest_steps_of_each_reactant_and_ligand": {"MoBr4*": [{"step": "MoBr4* → MoBr2* + 2 Br*, with no saddle by assumption", "values": "as above"}, {"step": "MoBr4* → MoBr* + 3 Br*", "note": "Its top isn't a converged saddle, but is held where a learned potential's was. In DFT further bonds parted beyond its top. No minimum was found for MoBr3*, whose pieces stand for it.", "rev-vdW-DF2": [-0.85, 0.0, 12.1, 12.1, 12.1], "r²SCAN+rVV10": [-0.84, 0.0, 12.2, 12.1, 12.1], "optB88-vdW": [-0.86, 0.0, 12.1, 12.1, 12.1], "RPBE": [-1.09, 0.0, 12.1, 12.1, 12.1], "log10_prefactor": 12.1}, {"step": "MoBr4* → MoBr4(g)", "rev-vdW-DF2": [6.38, 6.38, -49.0, -37.4, -29.2], "r²SCAN+rVV10": [6.63, 6.63, -51.6, -39.5, -31.0], "optB88-vdW": [6.23, 6.23, -47.4, -36.1, -28.1], "RPBE": [4.08, 4.08, -24.5, -17.1, -12.0], "log10_prefactor": 18.7}], "O2*": [{"step": "O2* → 2 O*", "rev-vdW-DF2": [-6.85, 0.08, 11.6, 11.7, 11.8], "r²SCAN+rVV10": [-7.38, 0.05, 11.9, 12.0, 12.1], "optB88-vdW": [-6.89, 0.08, 11.6, 11.8, 11.9], "RPBE": [-6.29, 0.14, 11.0, 11.2, 11.4], "bonds_at_the_saddle": "O–O 1.30 Å", "log10_prefactor": 12.4}, {"step": "O2* → O2(g)", "rev-vdW-DF2": [1.65, 1.65, -1.2, 1.7, 3.7], "r²SCAN+rVV10": [1.42, 1.42, 1.2, 3.7, 5.4], "optB88-vdW": [1.7, 1.7, -1.8, 1.2, 3.3], "RPBE": [1.24, 1.24, 3.1, 5.3, 6.8], "log10_prefactor": 16.2}]}, "the_precursor_alone": {"about": "One dose and purge of the precursor on the clean face at 400 °C, in rev-vdW-DF2's simulation.", "gases_given_off_less_taken_up_per_nm2": {"MoBr4(g)": -1.8, "Br2(g)": 0.088}, "left_on_each_nm2": {"Br*": 7.2}, "one_of_its_routes": "MoBr4(g) → Mo(s) + 4 Br*", "steps": [{"step": "MoBr4(g) → MoBr4*", "values": "as above"}, {"step": "MoBr4* → MoBr2* + 2 Br*, with no saddle by assumption", "values": "as above"}, {"step": "MoBr2* → MoBr* + Br*", "values": "as above"}, {"step": "MoBr* → Mo* + Br*", "values": "as above"}, {"step": "Mo* → Mo(s)", "values": "as above"}]}, "by_thermodynamics": {"about": "Each reactant's most favourable overall reaction by itself or with the film, whatever its rate, among the calculated solids and this network's gases, by rev-vdW-DF2's free energy at 300 °C.", "MoBr4": {"reaction": "Mo(s) + MoBr4(g) → 2 MoBr2(s)", "electronic energy, and free energy at 200, 300 and 400 °C with each gas at 1 bar, in eV": {"rev-vdW-DF2": [-2.62, -1.41, -1.17, -0.94], "r²SCAN+rVV10": [-2.61, -1.39, -1.16, -0.92], "optB88-vdW": [-2.76, -1.55, -1.31, -1.08], "RPBE": [-1.09, 0.12, 0.36, 0.59]}, "agreement": "The functionals disagree on the sign at 300 °C, where they differ by up to 1.67 eV, or 167% of its mean size."}, "O2": {"reaction": "Mo(s) + O2(g) → MoO2(s)", "electronic energy, and free energy at 200, 300 and 400 °C with each gas at 1 bar, in eV": {"rev-vdW-DF2": [-6.27, -5.32, -5.13, -4.94], "r²SCAN+rVV10": [-6.48, -5.53, -5.34, -5.15], "optB88-vdW": [-6.56, -5.61, -5.42, -5.23], "RPBE": [-5.19, -4.23, -4.04, -3.86]}, "agreement": "The functionals agree on the sign at 300 °C, where they differ by up to 1.38 eV, or 28% of its mean size."}}, "decomposition_in_the_gas": {"method": "Single points in Gaussian bases in our DFT code, on PBE0-D3(BJ) structures, for the single steps that a search with the learned potential OrbMol-v2 found likeliest. Saddles have transition-state theory's rates, and bonds that break without one a ceiling, from rejoining at every collision. The rates are for 10 Pa of the vapour in 100 Pa of N2, and are forward ones alone, so less is lost where the products rejoin. Surfaces, chains and routes of several steps aren't counted, and can be far faster. Against 5 measured rates of silanes' and aluminium alkyls' eliminations at high pressure, the rates were off by a mean factor of 18.1 in ωB97M-V, 19.8 in PBE0-D3(BJ) and 86.0 in r²SCAN-D4. As free-energy barriers, in ωB97M-V, 8 differences between them of over 0.2 eV (0.68 on average) were 29% off, and 100% had the right sign. So ωB97M-V missed our pass mark (tenfold, with differences under 50% off and 85% right in sign). No transition metal's rate was checked, nor the slowing at low pressure. These rates aren't in the simulation.", "MoBr4": {"fastest_at_400_°C": "MoBr4 → MoBr3 + Br", "log10 of a ceiling on the calculated channels' forward rate per second at 200, 300 and 400 °C": {"ωB97M-V": [-12.1, -7.7, -4.7], "PBE0-D3(BJ)": [-14.4, -9.6, -6.3], "r²SCAN-D4": [-16.7, -11.4, -7.8], "ωB97M(2)": [-14.8, -9.8, -6.5], "CCSD(T)": [-13.7, -9.0, -5.8]}}, "O2": {"fastest_at_400_°C": "O2 → 2 O", "log10 of a ceiling on the calculated channels' forward rate per second at 200, 300 and 400 °C": {"ωB97M-V": [-48.3, -38.7, -32.0], "PBE0-D3(BJ)": [-49.1, -39.4, -32.5], "r²SCAN-D4": [-51.4, -41.2, -34.1], "ωB97M(2)": [-47.9, -38.4, -31.7], "CCSD(T)": [-45.8, -36.6, -30.2]}}}}, "simulated_growth": {"about": "Simulated every 25 °C. Growth is the metal's atoms a nm² in the last cycle, and counts from 0.15. It's unlimited, as in chemical vapour deposition, if it's over 30 or if a dose of the precursor by itself still deposits over a quarter as much after 200 to 1,900 s of it, on the shared steps, which lack any traps or routes that this cycle's add. That deposit may then still be changing, by tenfold or more. What one reactant deposits otherwise is named at about that share, and etching is a net loss of the metal. Such rates assume an endless supply of gas. Self-limited growth needn't be saturated, since the cycle may clear the residues that stop a reactant by itself. A window is where growth is self-limited, the metal's share of the deposit is within 9 at.% of the film's, the precursor doesn't go on depositing with its residues, and no foreign solid is named. One is named only if it's favoured at the end of every dose (in unlimited growth, of the precursor's), among the elements and the incomplete set of compounds, nearly all binary, that were calculated. The face also has to hold over one atom a nm² of each of its foreign elements, even if only in whole ligands, so a solid may be favoured within a window too. Of several, the one that gains most for each of its atoms is named, though another may be more stable. All four functionals put every checked deposition from a halide, a carbonyl or RuO4 too far uphill, by about half of its enthalpy's mean size, so a lack of growth, or etching, may be false even where they agree.", "doubt": "With O2 or O3 alone, all 12 checked published processes of Co, Cu, Ni and W gave oxides, which can't grow in these cycles, so the growth of metallic Mo is probably false. Up to 400 °C the film is etched as MoOBr3 in only some functionals (325 and 375 to 400 °C in RPBE), so that may be their error. Near or below the simulated amounts of O*, DFT's layers rebuild the face or react, so their saturation is unsure, and a real face may go on reacting.", "rev-vdW-DF2": {"outcomes": {"50 to 600 °C": "no growth of Mo, with solid MoO2 favoured", "625 to 650 °C": "unlimited growth"}, "°C": [100, 150, 200, 250, 300, 350, 400], "Mo in a cycle": [0, 0, 0, 0, 0, 0, 0], "Mo from the precursor alone": [0, 0, 0, 0, 0, 0.02, 0.054], "at_400_°C_where_the_cycles_give_no_growth": {"left_on_each_nm2": {"O*": 15}}}, "r²SCAN+rVV10": {"outcomes": {"50 to 625 °C": "no growth of Mo, with solid MoO2 favoured", "650 °C": "unlimited growth"}, "°C": [100, 150, 200, 250, 300, 350, 400], "Mo in a cycle": [0, 0, 0, 0, 0, 0, 0], "Mo from the precursor alone": [0, 0, 0, 0, 0, 0, 0], "at_400_°C_where_the_cycles_give_no_growth": {"left_on_each_nm2": {"O*": 15}}}, "optB88-vdW": {"outcomes": {"50 to 650 °C": "no growth of Mo, with solid MoO2 favoured"}, "°C": [100, 150, 200, 250, 300, 350, 400], "Mo in a cycle": [0, 0, 0, 0, 0, 0, 0], "Mo from the precursor alone": [0, 0, 0, 0, 0, 0.0088, 0.022], "at_400_°C_where_the_cycles_give_no_growth": {"left_on_each_nm2": {"O*": 16}}}, "RPBE": {"outcomes": {"50 to 275 °C": "no growth of Mo, with solid Mo4O11 favoured", "300 °C": "no growth of Mo", "325 °C": "etching", "350 °C": "no growth of Mo", "375 to 650 °C": "etching"}, "°C": [100, 150, 200, 250, 300, 350, 400], "Mo in a cycle": [0, 0, 0, 0, 0, -0.021, -0.5], "Mo from the precursor alone": [0, 0, 0, 0, 0, -0.1, -1.0], "at_350_°C_where_the_cycles_give_no_growth": {"left_on_each_nm2": {"O*": 14}}}, "rev-vdW-DF2, if every adsorbate crowds every other": {"50 to 600 °C": "no growth of Mo, with solid MoO2 favoured", "625 to 650 °C": "unlimited growth"}, "rev-vdW-DF2, if a metal atom can join or leave the film with one halogen, as at a kink": {"50 to 600 °C": "no growth of Mo, with solid MoO2 favoured", "625 to 650 °C": "unlimited growth"}}, "one_simulated_cycle": {"about": "Cycle 3 of rev-vdW-DF2's simulation at 400 °C, on each nm². Only the largest amounts are given.", "doses": [{"dose": "MoBr4", "gases_given_off_less_taken_up": {"MoBr4(g)": -0.089, "MoOBr4(g)": 0.089, "O2(g)": 0.01}, "left_after_its_purge": {"O*": 15}}, {"dose": "O2", "gases_given_off_less_taken_up": {"O2(g)": -0.055}, "left_after_its_purge": {"O*": 15}}]}, "simulated_window_up_to_400_°C": {"rev-vdW-DF2": "none", "r²SCAN+rVV10": "none", "optB88-vdW": "none", "RPBE": "none", "agreement": "No functional has one.", "rev-vdW-DF2, if every adsorbate crowds every other": "none", "rev-vdW-DF2, if a metal atom can join or leave the film with one halogen, as at a kink": "none"}}